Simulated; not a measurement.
{"material": "rutile TiO₂ with 1 Ge for Ti in 8 formula units, as a (110) film clamped to the lattice of IrO₂", "wanted": "its permittivity, soft modes and gap, as a capacitor's dielectric", "series": ["rutile TiO₂ with 1 M for Ti in 8 formula units, as a (110) film clamped to the lattice of IrO₂: M changes", "rutile TiO₂ with 1 Ge for Ti in 8 formula units, as a (110) film clamped to the lattice of an electrode: the electrode changes", "rutile TiO₂ with 1 Ge for Ti in 8 formula units, as a (hkl) film clamped to the lattice of IrO₂: the film's plane changes"], "method": "Plane-wave PAW DFT in VASP 6.6.1 (a patched build, r10), at 0 K and without spin, in a neutral periodic cell, Ti₇GeO₁₆. It has a cutoff of 600 eV, mostly the GW potentials, a correction for Pulay stress, and 16 k-points, moved a quarter of a step off Γ. The learned potential PET-MAD searched for distortions from 33 shaken starts, and PBEsol relaxed its lowest 2 minima and went on from the lowest. Each functional relaxed the atoms and the lattice itself, and went on downhill wherever a vibration at Γ was unstable, alone or with a strain, whose stiffness was taken from the learned potential. So only distortions with this cell's period were tried. The film is a bulk cell with no surfaces, which can stretch and shear out of its plane. Its strain is counted from the stress-free cell's lattice in the same functional, with the shear that its dopants' order gives it, and is positive in tension. The electrode gives only its lattice, which is relaxed in that functional without spin. The misfit is between the two crystals' lattices, each averaged to its ideal phase's symmetry. Force constants are by central differences: along all 69 directions in PBEsol, and along the soft and polar ones (13 in r²SCAN+rVV10 and 12 in the LDA) in the others, with PBEsol's between the rest. Optical permittivities and Born charges are by perturbation theory, which VASP doesn't have for meta-GGAs. So each permittivity that is labelled r²SCAN+rVV10 has that functional's structure and forces, but PBEsol's optical part and Born charges on that structure. For fields of 1 MV/cm, the atoms are relaxed at fixed strain under the field's forces on their zero-field Born charges, with the symmetry that the field leaves. Gaps are on a finer mesh through Γ. A hybrid's is for the r²SCAN+rVV10 structure, as PBEsol's gap there plus the hybrid's change from it on a coarse mesh. The dielectric-dependent hybrid is PBE0 with its share of exact exchange set to 1 over PBEsol's mean optical permittivity there. In r²SCAN+rVV10 the force on an atom of Ge has a numerical ripple as it crosses the real-space grid. That was measured by sliding the whole crystal rigidly, at one k-point, and taken off the force constants, though some of it remains in the structure and in the values in a field. ", "definitions": "Permittivities are relative and at fixed strain, for one domain with classical ions at 0 K, and have no part from moving walls, hopping defects or carriers. a, b and c are the conventional axes of the ideal rutile structure, as this cell deforms them. Where it shears them, values along a, b and c are along the three perpendicular directions that lie nearest to them. A mean is a third of the trace. A numerical range is for every force constant being 0.1 eV/Å² stiffer or softer, and a permittivity is given as over a value where a direction that carries a dipole is too flat to resolve. The permittivity between two fields is the change in electric displacement over the change in field, each applied to the relaxed cell. An axis's soft mode is the lowest transverse vibration that gives at least a tenth of the ions' permittivity along it, or else the one that gives most. Where several give about a tenth, a slight change in the forces can change which that is. Even with no strain, a film's plane can split equal vibrations, and so their share. A negative frequency is an imaginary one. A polar distortion is one that allows a polarisation which the ions on their ideal sites wouldn't, and may be only a dopant's off-centring. Shifts are from the nearest ideal sites, less the anions' mean shift. Their polarisation has no part from the electrons, and includes that of the atoms that move around a dopant or vacancy, which isn't ferroelectricity. Space groups hold within 0.012 Å, and coordinations are Hoppe's effective ones. A cell's framework is the bonds of the cations on Ti's sites, up to 1.3 times each one's mean length. The cell counts as its phase while it keeps most of the ideal framework's bonds, gains few others, and keeps roughly its shape, so it may be tilted, distorted, or rebuilt around a dopant.", "known_errors": ["Against measurements, where the first method is judged by marks that were set beforehand. In these checks alone, a cell with any polar distortion counts as having a 1/ε of 0, since none of the measured crystals is ferroelectric.", "1/ε of rutile, anatase, SnO₂ and GeO₂ at room temperature, in r²SCAN+rVV10, PBEsol and the LDA: 7 values are off by a mean 27%, 31% and 21%, or with signs −23%, −31% and −19% (mark 20%). That misses.", "1/ε of rutile, titanates and BaZrO₃ under 50 K, in r²SCAN+rVV10, PBEsol and the LDA: 6 values are off by a mean 32%, 49% and 31%, or with signs −27%, −49% and −2.7% (mark 20%). That misses.", "1/ε between undoped oxides or their axes, in r²SCAN+rVV10, PBEsol and the LDA: 20 changes are off by 23%, 24% and 26% of their mean size (mark 50%); the sign is right in 20, 20 and 20 of 20 (mark 80%). That passes. Scored again afterwards, with each polar cell's own permittivity: 20 changes are off by 24%, 26% and 26% of their mean size; the sign is right in 20, 19 and 20 of 20.", "1/ε with doping or alloying, in rutile, perovskites and MgO, where Al in rutile has only a sign, in r²SCAN+rVV10, PBEsol and the LDA: 7 changes are off by 132%, 122% and 136% of their mean size (mark 50%); the sign is right in 8, 5 and 7 of 10 (mark 80%). That misses. Scored again afterwards, with each polar cell's own permittivity: 7 changes are off by 62%, 72% and 63% of their mean size; the sign is right in 8, 6 and 7 of 10.", "Anatase's soft mode under strain, with no measurement on strained rutile, in r²SCAN+rVV10, PBEsol and the LDA: 3 changes are off by 113%, 121% and 62% of their mean size (mark 50%); the sign is right in 3, 3 and 3 of 3 (mark 100%). That misses.", "SrTiO₃'s permittivity between ±1 MV/cm at room temperature, from a fit that is probably extrapolated, and which of two directions in rutile a field lowers more, in r²SCAN+rVV10, PBEsol and the LDA: 1 value is off by 39%, 54% and 17%, or with signs 39%, 54% and 17% (mark 30%); the sign is right in 1, 1 and 1 of 1 (mark 100%). That misses.", "Undoped oxides' soft modes at room temperature, in r²SCAN+rVV10, PBEsol and the LDA: 11 values are off by a mean 17%, 27% and 15%, or with signs −14%, −27% and −9% (mark 15%). That misses.", "Lattice constants from rutile to RuO₂, IrO₂ and SnO₂, in r²SCAN+rVV10, PBEsol and the LDA: 6 changes are off by 10%, 17% and 16% of their mean size (mark 20%); the sign is right in 6, 6 and 6 of 6 (mark 100%). That passes.", "Undoped oxides' lattice constants at room temperature, in r²SCAN+rVV10, PBEsol and the LDA: 12 values are off by a mean 0.2%, 0.3% and 1.2%, or with signs −0.2%, −0.3% and −1.2% (mark 0.5%). That passes.", "Undoped oxides' optical permittivity, which for the first method is PBEsol's on its structure, in r²SCAN+rVV10, PBEsol and the LDA: 7 values are off by a mean 15%, 16% and 15%, or with signs 15%, 16% and 15% (mark 10%). That misses.", "Undoped oxides' gaps, mostly optical ones, in HSE06, the dielectric-dependent hybrid, r²SCAN+rVV10, PBEsol and the LDA: 18 values are off by a mean 8%, 6%, 29%, 42% and 40%, or with signs −2.6%, 3.0%, −29%, −42% and −40% (mark 10%); 11 changes are off by 38%, 20%, 38%, 48% and 43% of their mean size (mark 50%); the sign is right in 10, 11, 10, 9 and 10 of 11 (mark 80%). That passes.", "Undoped rutile TiO₂ is much too soft here. Its permittivity in r²SCAN+rVV10 is about 270 along a and 440 along c, against a measured 90 and 167 at room temperature, and 115 and 251 at 4 K (Samara and Peercy). So it probably turns polar too readily with strain or dopants. In PBEsol even the stress-free crystal distorts, by its vibration at (½, ½, ¼), which the real one doesn't.", "A ferroelectric cell's permittivity is that of one frozen domain. So a dopant or strain that makes it more polar can lower it here, and yet raise it at room temperature, by bringing the Curie point nearer. No such permittivity has a check against measurements.", "A finer k-mesh moved a soft mode's force constant by up to 0.1 eV/Å² in rutile, anatase and SrTiO₃, which is about 3% of a permittivity of 100, and 30% of one of 1,000. Equivalent axes can differ by as much. Four cases were repeated whole on finer meshes, which moved their gaps by under 1%.", "In the first 63 repeats in Quantum ESPRESSO, with other potentials, PBEsol's 1/ε differed by a median 3%. Soft crystals differed more: KTaO₃'s permittivity was about 330 here and 2,500 there, and BaO's 109 and 75.", "A doped cell is one arrangement, and not an average over them. So the arrangement, and the cell's shape, can decide the sign of a change, and of a trend with the share.", "The learned potential slightly favours polar forms. Of the first 135 cells that were searched again from another seed, two ended lower, by 1 and 4 meV per formula unit. "], "doubts": ["Some of these results are doubtful; see the notes after them."], "static_permittivity_normal_to_the_film": {"r²SCAN+rVV10": 125, "PBEsol": 110, "LDA": 108}, "static_permittivity_along_a_b_c": {"r²SCAN+rVV10": [130, 130, 176], "PBEsol": [110, 110, 145], "LDA": [119, 119, 149]}, "mean_static_permittivity": {"r²SCAN+rVV10": 146, "PBEsol": 122, "LDA": 129}, "principal_static_permittivities": {"r²SCAN+rVV10": [125, 135, 176], "PBEsol": [108, 109, 148], "LDA": [107, 131, 150]}, "optical_permittivity_along_a_b_c": {"PBEsol on the r²SCAN+rVV10 structure": [7.18, 7.18, 7.59], "PBEsol": [7.05, 7.05, 7.43], "LDA": [7.18, 7.18, 7.58]}, "normal to the film": {"static_permittivity's_numerical_range": {"r²SCAN+rVV10": [116, 139], "PBEsol": [102, 125], "LDA": [101, 119]}, "permittivity_between_fields_of_±1_MV_per_cm": {"r²SCAN+rVV10": 220, "PBEsol": 113, "LDA": 172}, "polarisation_gained_in_each_field_uC_per_cm2": {"r²SCAN+rVV10": [21.37, 17.4], "PBEsol": [10.79, 8.96], "LDA": [21.52, 8.7]}, "energy_stored_in_each_field_J_per_cm3": {"r²SCAN+rVV10": [6.62, 5.91], "PBEsol": [5.59, 4.4], "LDA": [4.78, 4.24]}}, "soft_mode_along_a_b_c_per_cm": {"r²SCAN+rVV10": [113, 113, 62], "PBEsol": [113, 113, 65], "LDA": [47, 47, 69]}, "its_share_of_the_ions'_permittivity": {"r²SCAN+rVV10": [0.19, 0.19, 0.56], "PBEsol": [0.13, 0.13, 0.56], "LDA": [0.14, 0.14, 0.47]}, "the_cell's_lowest_and_highest_optical_vibration_per_cm": {"PBEsol": [46, 823]}, "gap_eV": {"r²SCAN+rVV10": 2.29, "PBEsol": 1.93, "LDA": 1.9, "HSE06": 3.54, "dielectric-dependent hybrid": 3.2}, "dielectric-dependent_hybrid's_share_of_exact_exchange": 0.137, "space_group": {"r²SCAN+rVV10": "Cm, with a polar distortion", "PBEsol": "Cm, with a polar distortion", "LDA": "Cm, with a polar distortion"}, "a_b_c_A": {"r²SCAN+rVV10": [4.467, 4.467, 3.161], "PBEsol": [4.47, 4.47, 3.154], "LDA": [4.432, 4.432, 3.14]}, "angles_deg": {"r²SCAN+rVV10": [90.2, 90.2, 90.0], "PBEsol": [90.2, 90.2, 89.8], "LDA": [90.2, 90.2, 90.1]}, "volume_per_formula_unit_A3": {"r²SCAN+rVV10": 31.53, "PBEsol": 31.51, "LDA": 30.83}, "mean_polar_shift_of_Ti_along_a_b_c_A": {"r²SCAN+rVV10": [-0.005, -0.005, 0.146], "PBEsol": [-0.008, -0.008, 0.165], "LDA": [-0.006, -0.006, 0.146]}, "polarisation_of_the_ions'_shifts_by_formal_charges_uC_per_cm2": {"r²SCAN+rVV10": 27.6, "PBEsol": 31.5, "LDA": 28.2}, "as_a_film": {"normal_along_a_b_c": [0.71, 0.71, 0.0], "electrode's_a_c_A": {"r²SCAN+rVV10": [4.474, 3.161], "PBEsol": [4.472, 3.154], "LDA": [4.44, 3.14]}, "strain_of_a_c_that_sets_the_plane_percent": {"r²SCAN+rVV10": [-1.98, 7.33], "PBEsol": [-2.26, 7.43], "LDA": [-2.05, 7.67]}, "mean_stress_in_the_plane_GPa": {"r²SCAN+rVV10": 10.0, "PBEsol": 8.1, "LDA": 10.4}, "energy_over_the_stress-free_cell_meV_per_formula_unit": {"r²SCAN+rVV10": 163.9, "PBEsol": 152.3, "LDA": 172.5}}, "what_explains_them_in_r²SCAN+rVV10": {"by_element": {"Ti": {"mean_bond_A": 1.949, "shortest_bond_A": 1.854, "coordination": 5.4, "largest_shift_A": 0.19, "mean_PBEsol_born_charge_along_a_b_c_e": [6.2, 6.2, 6.51]}, "Ge": {"mean_bond_A": 1.923, "shortest_bond_A": 1.893, "coordination": 5.9, "largest_shift_A": 0.07, "mean_PBEsol_born_charge_along_a_b_c_e": [5.01, 5.01, 5.37]}, "O": {"largest_shift_A": 0.1, "mean_PBEsol_born_charge_along_a_b_c_e": [-3.03, -3.03, -3.18]}}, "framework's_bonds": {"ideal": 48, "lost": 0, "new": 0}, "valence_edge": {"over_the_mean_potential_at_the_oxygen_cores_eV": 122.78, "elements'_shares": {"O": 1.0}}, "conduction_edge": {"over_the_mean_potential_at_the_oxygen_cores_eV": 125.08, "elements'_shares": {"Ti": 0.84, "O": 0.09, "Ge": 0.07}}}, "changes": {"from": "rutile TiO₂ with 1 Ge for Ti in 8 formula units, as a (110) film at 0% biaxial strain", "1000 over the static permittivity normal to the film": {"r²SCAN+rVV10": -0.7, "PBEsol": -1.1, "LDA": 1.6, "methods_agree_on_the_sign": "no"}, "1000 over the mean static permittivity": {"r²SCAN+rVV10": -0.5, "PBEsol": 2.0, "LDA": 0.3, "methods_agree_on_the_sign": "no"}, "the permittivity between fields of ±1 MV/cm normal to the film": {"r²SCAN+rVV10": 4.0, "PBEsol": -1.0, "LDA": -25.0, "methods_agree_on_the_sign": "no"}, "the gap, in eV": {"r²SCAN+rVV10": 0.06, "PBEsol": 0.06, "LDA": 0.1, "HSE06": 0.08, "dielectric-dependent hybrid": 0.07, "methods_agree_on_the_sign": "yes"}}, "r²SCAN+rVV10_structure": {"cell_A": [[4.467, 4.467, -0.021], [4.467, -4.467, 0.0], [-4.465, 0.002, -6.311]], "fractional_positions": {"Ti": "0.3900 0.8700 0.7401; 0.8502 0.3700 0.7400; 0.2280 0.2397 0.4793; 0.6173 0.1187 0.2374; 0.9956 0.9896 0.9791; 0.7499 0.7395 0.4790; 0.4841 0.4920 0.9840", "Ge": "0.1215 0.6232 0.2465", "O": "0.3784 0.1812 0.7577; 0.3784 0.5765 0.7577; 0.0575 0.7473 0.4946; 0.4425 0.7479 0.4959; 0.1253 0.3287 0.2567; 0.1253 0.9280 0.2567; 0.2090 0.5112 0.0223; 0.8788 0.0726 0.7551; 0.8788 0.6826 0.7551; 0.5552 0.2542 0.5085; 0.9496 0.2564 0.5129; 0.6328 0.4313 0.2584; 0.3096 0.0051 0.0101; 0.6965 0.0012 0.0024; 0.6328 0.8271 0.2584; 0.8126 0.5060 0.0120"}}, "notes_on_the_results": {"doubts": ["The dopants have one of several orientations to the film, the same at every strain. In the stress-free cell, PBEsol's permittivity is 97.4 normal to this plane, and 97.4 to 184 over the planes that are equivalent without dopants or distortions.", "In r²SCAN+rVV10 and the LDA a field of 1 MV/cm seems to switch the cell to another polarisation or form, which may even lie slightly lower, so the permittivity between the fields includes that jump, and may not be reversible.", "In r²SCAN+rVV10, PBEsol and the LDA the cell is polar, so its permittivity may be a frozen ferroelectric's, and far from that at room temperature."]}, "run_times": ["a search with the learned potential PET-MAD, 3 runs (12 to 24 atoms): 35 to 125 s each on 16 vCPUs (AMD EPYC).", "PBEsol relaxation in VASP, 7 runs (12 to 24 atoms): 243 to 680 s each on 16 vCPUs (AMD EPYC, Intel Xeon).", "PBEsol forces on displaced atoms in VASP, 12 runs (24 atoms): 674 to 1,306 s each on 16 vCPUs (AMD EPYC, Intel Xeon).", "r²SCAN+rVV10 relaxation in VASP, 5 runs (12 to 24 atoms): 723 to 2,184 s each on 16 vCPUs (AMD EPYC).", "PBEsol permittivity and Born charges by perturbation theory in VASP, 3 runs (24 atoms): 963 to 1,420 s each on 16 vCPUs (AMD EPYC, Intel Xeon).", "r²SCAN+rVV10 forces on displaced atoms in VASP, 10 runs (24 atoms): 444 to 1,144 s each on 16 vCPUs (AMD EPYC, Intel Xeon).", "r²SCAN+rVV10 forces on a crystal that slides across the grid in VASP, 2 runs (24 atoms): 386 to 808 s each on 16 vCPUs (AMD EPYC).", "r²SCAN+rVV10 relaxation under constant forces in VASP, 12 runs (24 atoms): 859 to 2,441 s each on 16 vCPUs (AMD EPYC, Intel Xeon).", "r²SCAN+rVV10 levels on a fine mesh in VASP (24 atoms): 749 s on 16 vCPUs (AMD EPYC).", "PBEsol relaxation under constant forces in VASP, 2 runs (24 atoms): 396 to 520 s each on 16 vCPUs (AMD EPYC).", "PBEsol levels on a fine mesh in VASP, 3 runs (24 atoms): 230 to 317 s each on 16 vCPUs (AMD EPYC).", "LDA relaxation in VASP, 3 runs (12 to 24 atoms): 336 to 499 s each on 16 vCPUs (AMD EPYC).", "LDA forces on displaced atoms in VASP, 4 runs (24 atoms): 400 to 752 s each on 16 vCPUs (AMD EPYC, Intel Xeon).", "LDA permittivity and Born charges by perturbation theory in VASP (24 atoms): 922 s on 16 vCPUs (AMD EPYC).", "LDA relaxation under constant forces in VASP, 3 runs (24 atoms): 323 to 1,223 s each on 16 vCPUs (AMD EPYC).", "LDA levels on a fine mesh in VASP (24 atoms): 171 s on 16 vCPUs (Intel Xeon).", "HSE06 single point in VASP, 2 runs (24 atoms): 470 to 726 s each on 32 vCPUs (AMD EPYC, Intel Xeon).", "dielectric-dependent hybrid single point in VASP (24 atoms): 877 s on 32 vCPUs (AMD EPYC)."]}